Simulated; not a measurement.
{"formula": "Bi2Ge3O9", "space_group": "P6_3/m", "property": "the elastic constants, and the bulk, shear and Young's moduli", "method": {"name": "small strains, starting from the crystal as relaxed in vdW-DF3-opt2", "program": "VASP 6.6.1", "run_in": "vdW-DF3-opt2", "as_run": ["VASP strained the relaxed crystal, in vdW-DF3-opt2."], "in_general": "The cell is strained slightly along each independent direction, its atoms are relaxed, and the elastic constants are read from the stresses, in the ground state's own method and magnetic order. The moduli are Hill's means for a dense polycrystal at 0 K. They say how a perfect crystal gives at first, and nothing of when it yields or breaks. Our DFT code, VASP or ABINIT gives the forces and stresses, and our own scripts fit the constants to them. Outside our DFT code they also relax the atoms, and they correct VASP's stress for its cutoff."}, "notes": ["VASP strained the relaxed crystal, in vdW-DF3-opt2."], "structure": {"cell": {"a": 6.98, "c": 9.968}, "sites": [["Bi", "4f", "1/3", "2/3", 0.0304], ["Ge", "6h", 0.2936, 0.075, 0.25], ["O", "6h", 0.0673, 0.7952, 0.25], ["O", "12i", 0.0736, 0.6457, 0.6021]], "relaxed_in": "vdW-DF3-opt2", "starting_structure": "a measured one from the Crystallography Open Database"}, "values": {"bulk_modulus_in_GPa": 52, "shear_modulus_in_GPa": 32, "Young's_modulus_in_GPa": 80}, "notes_on_the_results": {"notes": ["Elastic constants in GPa (atoms relaxed under strains of about 1%, x along a and y in the plane of a and b): C₁₁ = 107, C₁₂ = 22.0, C₁₃ = 33.6, C₃₃ = 79.7, C₄₄ = 26.8.", "A polycrystal, by Hill's mean: bulk modulus 52.3 GPa, shear modulus 31.9 GPa, Young's modulus 79.6 GPa, Poisson's ratio 0.25."]}, "run_times": {"this_calculation": ["The learned potential PET-OMat, finite-difference Hessian to precondition DFT's relaxation, 5 runs (28 atoms): 9 to 12 s each on 4 vCPUs (Intel Xeon), summing to 51 s.", "VASP, vdW-DF3-opt2 relaxation in a fixed cell for the elastic constants, 5 runs (28 atoms, 75 k-points): from 4.2 min (3 steps) to 19 min (4 steps) on 32 vCPUs, summing to 53 min.", "Together these used 28 vCPU-hours."]}}